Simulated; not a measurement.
{"formula": "Cs3NaV2Cl9", "space_group": "C2/m", "property": "altermagnetism and spin splitting", "method": {"name": "r²SCAN+U+rVV10 (U = 1 eV on V)", "program": "dft", "known_error": "Its classing of a given order agreed with a second analysis for all 137 antiferromagnets in our tests, so it is as sure as the calculated order and structure."}, "notes": ["The remaining notes are on the crystal's structure and ground state.", "In our tests on five chlorides and bromides, the gap in r²SCAN with a U was up to 1.5 eV too narrow.", "r²SCAN+U+rVV10 can choose the wrong magnetic order, or give one to a crystal that really has none.", "With a U, an order of the d orbitals can distort a crystal far more than it really does."], "structure": {"cell": {"a": 12.377, "b": 7.21, "c": 8.852, "beta": 90.42}, "sites": [["Cs", "2a", 0, 0, 0], ["Cs", "4i", 0.3322, 0, 0.3408], ["Na", "2c", 0, 0, 0.5], ["V", "4i", 0.3353, 0, 0.8373], ["Cl", "2b", 0, 0.5, 0], ["Cl", "4e", 0.25, 0.25, 0], ["Cl", "4i", 0.176, 0, 0.6847], ["Cl", "8j", 0.0866, 0.2625, 0.3172]], "relaxed_in": "r²SCAN+U+rVV10 (U = 1 eV on V)", "starting_structure": "a calculated one from the Alexandria database"}, "values": {"is_altermagnet": false, "largest_spin_moment_within_a_sphere_μB": 2.12}, "ground_state": {"method": "r²SCAN+U+rVV10", "program": "dft", "energy_above_hull_meV_per_atom": 33, "magnetic_order": "antiferromagnetic"}, "notes_on_the_results": {"notes": ["In the calculated order, spins are parallel out to 4.98 Å, and opposed in all of the V–V pairs at 5.08 Å and in all at 7.16 Å. The real crystal's pattern can be another.", "It isn't an altermagnet, since a translation takes one spin's atoms to the other's, which makes the two spins' bands the same at every k-point. None of the orders that were searched is one.", "The remaining notes are on the crystal's structure and ground state.", "The crystal's relaxation began in space group P-3m1 with 15 atoms in the primitive cell, and didn't keep that symmetry."]}}